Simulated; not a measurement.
{"formula": "HgCd2SeS2", "space_group": "Cmc2_1", "property": "orbital make-up of the electronic states", "method": {"name": "r²SCAN+rVV10, with Löwdin's projections of the states", "program": "our DFT code", "known_error": "In our tests on 61 crystals, our DFT code and VASP agreed within 0.05 eV on a centre and 1 point on a share nine times in ten, but another choice of orbitals often changes a share by 10 to 60% of itself, and typically moves a centre by 0.1 eV, or by 0.3 for an early metal's d and 0.7 for a metal's p."}, "notes": ["Our DFT code projects the states on free atoms' orbitals, made orthogonal by Löwdin's method, and our own script averages over energy, so counts and shares are approximate.", "A shell's centre is the mean energy of the middle 80% of its filled states, over all its element's atoms, and its marks are the means around their 10% and 90% points. Its count includes its share of the bonds, so a formally empty shell has one too.", "In our tests against measurement (in arXiv:1505.05245 and arXiv:2007.11150), r²SCAN put the d states of Zn and Cd 1.6 to 3.2 eV too high.", "Energies are from the valence-band top, and states are counted down to −17 eV. A shell may have gaps between its marks, so its centre is a mean and needn't be a level. Weight in a distant band can pull a mark far out, and the centre too.", "The shares of the highest filled and the lowest empty state are means over any states that are degenerate with them. Those within 0.3 eV can differ, since a flatter band nearby can outweigh that state.", "These states are calculated without spin–orbit coupling, which would split Hg 5d and Se 4p.", "The remaining notes are on the crystal's structure and ground state.", "Without spin–orbit coupling, a narrow gap in r²SCAN+rVV10 of a compound of Sb, Te, Hg or Tl can be too wide as well as too narrow."], "caution": "Some of these results are doubtful; see the notes after them.", "structure": {"cell": {"a": 12.621, "b": 7.283, "c": 6.867}, "sites": [["Hg", "4a", 0, 0.1787, 0], ["Cd", "8b", 0.1721, 0.3382, 0.4845], ["Se", "4a", 0, 0.1709, 0.612], ["S", "8b", 0.1697, 0.3367, 0.1152]], "relaxed_in": "r²SCAN+rVV10", "starting_structure": "a calculated one from the Alexandria database"}, "values": {"filled_shells": {"Hg 5d": {"electrons_per_atom": 10.0, "centre_eV": -6.21, "lower_mark_eV": -6.6, "upper_mark_eV": -4.8}, "Cd 4d": {"electrons_per_atom": 10.0, "centre_eV": -7.86, "lower_mark_eV": -8.1, "upper_mark_eV": -7.3}, "Se 4p": {"electrons_per_atom": 5.1, "centre_eV": -1.98, "lower_mark_eV": -5.3, "upper_mark_eV": -0.6}, "S 3p": {"electrons_per_atom": 5.2, "centre_eV": -2.35, "lower_mark_eV": -5.5, "upper_mark_eV": -0.8}}, "shares_within_0.3_eV_of_the_valence_band_top_percent": {"S 3p": 51, "Se 4p": 37, "Hg 5d": 6, "Cd 4d": 4, "the rest": 2}, "shares_within_0.3_eV_of_the_conduction_band_bottom_percent": {"S 3p": 9, "Se 4p": 5, "the rest": 86}, "shares_of_the_highest_filled_state_percent": {"S 3p": 56, "Se 4p": 33, "Hg 5d": 6, "Cd 4d": 5, "the rest": 1}, "shares_of_the_lowest_empty_state_percent": {"S 3p": 2, "Se 4p": 1, "the rest": 97}}, "ground_state": {"method": "r²SCAN+rVV10", "program": "our DFT code", "energy_above_hull_meV_per_atom": 29, "magnetic_order": "none"}, "notes_on_the_results": {"notes": ["At the conduction-band bottom the band is so light that few k-points lie near it, so the shares within 0.3 eV of it may be off by 10 points.", "The rest of the states lies in shells that aren't named, such as most elements' outer s, or in no orbital, as between the atoms. At the conduction-band bottom it is so large that the named shells are a poor description. Most metals' empty p shells aren't projected on, so their neighbours' counts and shares take in part of that weight."]}, "run_times": {"this_property": ["Our DFT code, r²SCAN+rVV10 single point with density of states (12 atoms, 5×5×5 k-mesh, 648-point k-mesh for the density of states): 43 s on 16 vCPUs (AMD EPYC)."]}}